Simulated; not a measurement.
{"formula": "ScPO4·2H2O", "space_group": "P2_1/c", "property": "a calculation that gave no result", "of": {"calculation": "Bader's analysis"}, "method": {"name": "Bader's analysis, for the crystal as relaxed in r²SCAN", "program": "dft"}, "notes": ["The remaining notes are on the crystal's structure and ground state.", "The gap in r²SCAN is typically 20 to 30% too narrow, by our tests."], "structure": {"cell": {"a": 5.423, "b": 10.295, "c": 10.239, "beta": 119.6}, "sites": [["Sc", "4e", 0.1201, 0.1733, 0.2047], ["H", "4e", 0.0959, 0.0435, 0.7543], ["H", "4e", 0.3607, 0.1616, 0.5248], ["H", "4e", 0.3599, 0.5454, 0.2899], ["H", "4e", 0.412, 0.6897, 0.0226], ["P", "4e", 0.269, 0.6457, 0.6792], ["O", "4e", 0.0783, 0.6777, 0.747], ["O", "4e", 0.1454, 0.7046, 0.5212], ["O", "4e", 0.1601, 0.5475, 0.2639], ["O", "4e", 0.2935, 0.497, 0.6735], ["O", "4e", 0.4023, 0.1495, 0.4432], ["O", "4e", 0.4347, 0.2046, 0.7188]], "relaxed_in": "r²SCAN", "starting_structure": "a measured one from the Crystallography Open Database"}, "ground_state": {"method": "r²SCAN", "program": "dft", "energy_above_hull_meV_per_atom": 3, "magnetic_order": "none"}, "notes_on_the_results": {"notes": ["The DFT code has no result, since this run didn't finish."]}, "run_times": {"this_calculation": ["r²SCAN single point with Bader charges, stopped by an error, 3 runs (48 atoms, 84 k-points): 2.7 to 7.0 min each on 16 vCPUs (AMD EPYC), summing to 12 min."]}}